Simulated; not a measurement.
{"formula": "Sr2MgMoO6", "space_group": "I4/m", "property": "point defect", "of": {"defect": "Sr vacancy"}, "method": {"name": "r²SCAN supercell at one k-point, searched from several starting structures in PBEsol, corrected for its size, and set against HSE06's band edges", "program": "VASP 6.6.1, with our DFT code for the band edges and the permittivity, and pydefect 0.10.1 for the correction", "known_error": "This sort of defect wasn't checked systematically, but donors' levels deeper than 0.1 eV were 0.4 eV from measured ones on average, and anion vacancies' 0.6 eV, and localised holes were up to 0.8 eV too deep; formation energies were 0.5 eV off for Schottky and Frenkel pairs, nearly all in halides, and a like calculation of neutral oxygen vacancies was 0.8 eV off."}, "notes": ["Charges from +4 to −2 were calculated, in a supercell of 60 atoms whose images lie 9.6 Å apart. There, at one mean-value k-point, away from Γ, VASP relaxed 78 defect structures with PBEsol, and then, with r²SCAN, the best at each charge that the defect held. A relaxation stops, often at its first step in the second functional, once it is predicted to gain under 4 meV more in the first or 8 meV in the second, and that gain is counted. One that runs out of steps may have up to 50 meV left. The size correction (after Kumagai and Oba) uses a static permittivity of 21 to 25 by axis.", "Only the nearest neighbours are listed, so longer bonds may be left out. In such a compound of Mo, HSE06's gap may be too wide as well as too narrow, and the levels' depths err with it. The edges' error also passes into the formation energies of charged states, and of those with a shallow or localised carrier.", "The remaining notes are on the crystal's structure and ground state.", "A measured crystal that otherwise matches it is reported with a distortion to a lower symmetry, which the calculated one lacks.", "The gap in r²SCAN is typically 20 to 30% too narrow, by our tests."], "caution": "Some of these results are doubtful; see the notes after them.", "values": {"host_band_gap_eV": 3.54, "stable_charges": [2, -1, -2], "further_charges_may_be_stable": true, "transition_levels": [{"charges": "+2/-1", "above_valence_band_eV": 0.85, "below_conduction_band_eV": 2.69}, {"charges": "-1/-2", "above_valence_band_eV": 1.06, "below_conduction_band_eV": 2.48, "kind": "hole localised at the defect"}], "formation_energy_with_fermi_level_at_valence_band_top_eV": {"+4": null, "+2": null, "0": 4.41, "-1": 5.0, "-2": 6.06}, "formation_energy_with_fermi_level_in_mid_gap_eV": 2.52, "growth_for_these_energies": {"favours_the_defect": "most", "chemical_potentials_from_elements_at_0_K_eV": {"Sr": -5.3}, "in_equilibrium_with": ["O₂ gas at 1000 K and 1 bar", "solid MgO from the Materials Project", "solid SrMoO₄ from the Materials Project"]}, "opposite_growth": {"chemical_potentials_from_elements_at_0_K_eV": {"Sr": -2.24}, "in_equilibrium_with": ["elemental Mo", "solid MgO from the Materials Project", "solid SrO from the Materials Project"], "adds_to_formation_energy_eV": 3.06}, "unpaired_electrons": {"+2": 0, "-1": 1, "-2": 0}, "capture_of_a_carrier": {"charge_before": -1, "captures": "electron", "zero_phonon_line_eV": 2.48, "relaxation_energy_eV": 1.05, "mean_phonon_energy_meV": 50, "huang_rhys_factor": 21.1, "classical_barrier_to_nonradiative_capture_eV": 0.49, "emission_peak_if_radiative_eV": 1.43, "emission_width_at_300_K_eV": 0.62}}, "structure": {"cell": {"a": 5.559, "c": 7.959}, "sites": [["Sr", "4d", 0, 0.5, 0.25], ["Mg", "2a", 0, 0, 0], ["Mo", "2b", 0, 0, 0.5], ["O", "4e", 0, 0, 0.259], ["O", "8h", 0.2239, 0.2946, 0]], "relaxed_in": "r²SCAN", "starting_structure": "a measured one from the Crystallography Open Database"}, "ground_state": {"method": "r²SCAN", "program": "our DFT code", "energy_above_hull_meV_per_atom": 0, "magnetic_order": "none"}, "notes_on_the_results": {"notes": ["Aligned by the mean electrostatic potential, HSE06's valence-band top lies 0.73 eV below r²SCAN's, and its conduction-band bottom 0.24 eV above r²SCAN's, whose gap is 2.57 eV with the supercell's settings. Unless it is said below, a deep level stays put while those edges move, so its depth changes by that edge's shift.", "The level (+2/−1) is where those two charges cross, but the charge +1 may be stable between them, since its electron might trap itself in so polar a crystal, and no distortion that would trap it was calculated. At the level (−1/−2) the hole is localised on a single O (one with 1 Mg, 1 Mo and 4 Sr neighbours). Its energy is taken from the orbital that it empties, in the distorted cell with that orbital filled, since r²SCAN would spread it out, and moves with the valence-band top from r²SCAN to HSE06.", "At a charge of −2, its 12 nearest O (at first 2.61 to 3.00 Å away) move about 0.1 Å outwards. At a charge of +2, one O atom nearby moves 2.5 Å, into the empty site, and then has 2 O at 1.48 to 1.50 Å. At a charge of −1 the defect has the localised hole. 71% of its orbital is on one O, with 15% in all on two more O nearby. The first O's bond to Mo, of 1.95 Å, lengthens by 0.20 Å, its bond to Mg, of 2.05 Å, hardly changes, and its 4 bonds to Sr, of 2.59 to 3.03 Å, change by between −0.09 and +0.16 Å.", "At a charge of 0 it or the atoms near it can rearrange, but the best such structure that was found misses being stable by 0.26 eV where it comes nearest: one O atom nearby moves 1.6 Å, and then has 1 O at 1.49 Å.", "At a charge of −1 the defect can capture an electron from the conduction-band bottom, which frees 2.48 eV. The atoms then move, by 3.4 amu^½ Å in mass-weighted distance, and give 1.05 eV to phonons, so the emission peaks at 1.43 eV. Of that relaxation, 0.32 eV is the correction for the cell's size, mostly for the ions' polarisation beyond it. The motion and its forces are only those within the cell. By the forces that set off that motion, the phonons' mean energy is 50 meV, and so the Huang–Rhys factor is 21. That makes the band 0.54 eV wide at half its height in the cold, and 0.62 eV at 300 K. The two states' parabolas cross 0.49 eV up, which is the classical barrier to capture without light. Any error in HSE06's gap passes into these energies. Stiff modes rule the phonons' mean energy, so the Huang–Rhys factor is a lower bound. The electron is taken from its band's edge, though by this method it first traps itself in this crystal, by 0.34 eV, which would lower the zero-phonon line by as much. In our tests in GaN, this method's emission peaks were 0.15 to 0.9 eV too low.", "At a charge of +4, +1 and 0 at least one starting structure didn't settle, or rearranged the whole cell, and is left out. At a charge of 0 or above, the vacancy's holes can bond the anions around it in many ways. So further starting structures brought those anions together, or moved one towards the empty site. The most promising new structures, if any, were also relaxed in r²SCAN, and count where it finds them clearly lower. A still lower one isn't ruled out.", "Where this defect's charge is +4 or +2, an atom has left its site, or a carrier lies some way off, so the defect has no clear centre. The size correction's point charge is then put at whichever of several places, among the defect's parts, makes the correction largest. One point charge describes so extended a defect only roughly, so those energies and their levels are less sure.", "These further numbers aren't settled. A state at a charge of +3 isn't counted, since this method can't put a further, loosely held hole on the same footing as the trapped first one. With a calculated band mass of 1.2 free-electron masses, a hydrogen-like model would bind the electron at a charge of +1 by roughly 0.12 eV.", "With the Fermi level at the valence-band top, Mg on Sr's site and a distant vacancy of Mg together may cost less, so there this vacancy may turn into such a pair. By this method a hole also traps itself in the perfect crystal, by 0.55 eV, so no more than the rest of its depth binds it to the defect.", "O₂ is taken as no richer than at 1000 K and 1 bar, and all else is at 0 K. With the Fermi level less than 0.51 eV below the conduction-band bottom its energy is below zero, so it would form until it had pushed the Fermi level back.", "Separate calculations, on this crystal or similar ones, suggest that, at a charge of +4, the vacancy may have a lower structure than this search found, in which an atom of another element has left its own site for the empty one. So the values that this is estimated to change most aren't given, and others may be off by some tenths of an eV. The other values and notes are for the structures that were found, which may persist behind a barrier that wasn't calculated.", "At one or more charges, the potentials at the distant atoms, on which the correction for the supercell's size is aligned, disagree among themselves. So that correction is unusually uncertain there, and the values that it's likeliest to spoil aren't given.", "The remaining notes are on the crystal's structure and ground state.", "The crystal's relaxation began in space group P-1 with 10 atoms in the primitive cell, and ended within 0.03 Å of the higher symmetry of space group I4/m."]}, "run_times": {"this_property": ["Our DFT code, r²SCAN single point (10 atoms, 4×4×4 k-mesh): 7 s on 4 vCPUs (AMD EPYC).", "Our DFT code, r²SCAN single point (10 atoms, 7×7×7 k-mesh): 10 s on 16 vCPUs (AMD EPYC).", "Our DFT code, HSE06 single point with band energies (10 atoms, 4×4×4 k-mesh, bands at 1 k-point): 35 s on 16 vCPUs (AMD EPYC).", "Our DFT code, r²SCAN single point with band energies (10 atoms, 210 k-points, bands at 4 k-points): 16 s on 4 vCPUs (AMD EPYC).", "Our DFT code, r²SCAN DFPT Γ-point phonons, permittivity and Born charges with their ground state (10 atoms, 5×5×5 k-mesh, further k-points of its own for the field's response): 34 s on 16 vCPUs (AMD EPYC).", "pydefect, finite-size charge corrections, 50 runs: 2 to 5 s each on 4 vCPUs, summing to 2.2 min.", "Its runs, timed or not, include those on the perfect crystal, and any on an element, but not those behind its hull of competing phases."]}}